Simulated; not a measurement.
{"subject": "Diffusion of one Ag adatom on Co(0001) under 3% of biaxial tension", "series": ["Adatoms on Co(0001) under 3% of biaxial tension, in which the adatom changes", "Ag adatoms on Co(0001), under strain, in which the biaxial strain changes"], "substrate": "The cell has Co₆₄ and one adatom, in 10.36 × 10.36 Å at 60°, and is 22.0 Å high. It was cut from the hcp crystal (a = 2.516 Å in RPBE, and r²SCAN+rVV10's c/a of 1.626), with close-packed rows along x, and its lowest 32 atoms are held. In RPBE the slab's moments of over 0.3 μB are all parallel. The clean slab was relaxed in each semilocal method, also from one random shake, which found nothing lower by over 0.02 eV. No other reconstruction was tried, whatever the real face does.", "method": {"RPBE": "Plane-wave PAW in the DFT code, with a cutoff of 420 eV (the middle of a smooth one), 3 × 3 k-points centred on Γ, Gaussian smearing of 0.15 eV extrapolated to zero, and a dipole correction. Spin is collinear, with a free moment. Each site and saddle is converged to 0.03 eV/Å on DFT's own forces, and each saddle's DFT curvature along its path is negative or nearly zero, unless a doubt says otherwise. Forces had an SCF tolerance of 1e-6 eV an atom, which is looser than the default. Each energy had the default, and the program's search for lower electronic states. In a magnetic slab that search keeps the order of the slab's moments.", "r²SCAN+rVV10": "Converged in the same way at its own lattice constant (-2.1%), with a cutoff of 510 eV. Its points began at RPBE's, and it had no search of its own for other sites or paths.", "search": "The learned potential PET-OMat-S v1.0.0, corrected to this case's 13 RPBE points, proposed the structures. From 6 unlike places it found 2 sites and traced 1 path between sites, and 5 exchanges with one surface atom, of which DFT followed the lowest if it came within about 0.6 eV of the hops. Every energy here is DFT's, but which sites a saddle joins, and the stability of each point in other directions, rest on that corrected potential. An exchange that DFT didn't follow can still end far below the adatom's lowest site.", "left_out": "The energies have no zero-point or thermal part, and no spin–orbit coupling. The cell is neutral, and the surface has no defects but those named."}, "known_errors": ["No measurement on a strained, capped, alloyed or partly covered metal was compared. Against 87 measured barriers on flat faces, mostly of metals, r²SCAN+rVV10's median error is 26% (0.08 eV), more often too high than too low, which misses our mark of 20%. Between cases that share an adatom or a substrate and differ by over 0.1 eV, it has the right order in 169 of 186 pairs, with a mean error of 47% of the mean difference. The measurements have errors too, and those of different laboratories sometimes differ severalfold. On the 67 that all three have, the median errors are 25% in r²SCAN+rVV10, 26% in PBEsol and 19% in RPBE.", "Against 26 measured adsorption energies of metal atoms, nearly all on metals, r²SCAN+rVV10's median error is 26% (0.53 eV; always guessing the measured median gives 15%), and it binds too strongly in 21. That misses our mark of 10%.", "A harder search from other starts, begun on another potential, was made for 24 random cases of this sort. It changed none of 31 barriers by over 0.03 eV, and 2 more had a value in only one of the searches. Rearranged structures are only met by chance, and it met one over 0.1 eV below the usual search's lowest in 1 of those cases. In one its lowest site was 1.6 eV (20%) higher.", "In 15 random cases on flat metals, two more layers with a finer k-mesh and more vacuum changed barriers by a mean of 0.01 eV (2% of their mean size) and at most 0.03 eV, and adsorption energies by a mean of 0.04 eV (1% or less of their mean size) and at most 0.14 eV. In 1 case the larger cell gave no barrier. In one more the two cells' lowest sites were unlike structures, 2.8 eV apart.", "In 11 random cases on flat metals, a wider cell changed barriers by a mean of 0.01 eV (3% of their mean size) and at most 0.07 eV, and adsorption energies by a mean of 0.04 eV (1% of their mean size) and at most 0.11 eV. In one more the two cells' lowest sites were unlike structures, 1.1 eV apart."], "meanings": "An adsorption energy is from the clean slab and the free atom, and is negative where the atom binds. A barrier for hopping is the highest saddle on the lowest route that was found from the adatom's lowest site to a copy of it, less that site's energy. A structure counts as rearranged, and not as a site, if an atom of the slab has left its place, or if the adatom lies over 2 Å below where it would touch the slab from above (by covalent radii).", "energies_eV": {"barrier for hopping, in the easiest direction": {"RPBE": 0.041, "r²SCAN+rVV10": 0.049}, "adsorption energy": {"RPBE": -1.968, "r²SCAN+rVV10": -2.788}}, "rates_per_second": {"about": "At 25, 100, 250 and 400 °C, for crossing one copy of that saddle from the site that its barrier counts from, by transition-state theory with no tunnelling or recrossing. Every method takes RPBE's prefactors, which treat the adatom alone, on a held slab, as a quantum harmonic oscillator. The prefactors haven't been checked against measurements, and an error of 0.1 eV in a barrier changes a rate 49-fold at 25 °C and 5.6-fold at 400 °C.", "hopping, in the easiest direction": {"prefactor": "9.7e11, 9.7e11, 9.7e11, 9.7e11 (from vibrations of 1.3, 1.3 and 3.5 THz at the site, and 1.8 and 3.6 THz across the saddle)", "RPBE": "2.0e11, 2.7e11, 3.9e11, 4.8e11", "r²SCAN+rVV10": "1.4e11, 2.1e11, 3.3e11, 4.2e11"}}, "routes_in_RPBE": {"barrier for hopping, in the easiest direction": "Routes of this height span the whole plane. On the corrected potential one of them has 2 moves, of 1.4 and 1.5 Å, and advances by (2.6, 0.0) Å."}, "sites_and_saddles_in_RPBE": {"lowest site": {"place": "an hcp hollow (above an atom of the second layer)", "nearest_neighbours_A": "3 Co at 2.67", "height_over_the_clean_slab's_outermost_atom_A": 2.2, "most_displaced_atom_of_the_slab": "Co, by 0.02 Å", "adatom's_Bader_charge_e": -0.04, "adatom's_Hirshfeld_moment_muB_along_the_top_layer's": 0.0, "change_in_the_work_function_eV": -0.4, "atoms_around_the_adatom_A": "Ag 0.00 0.00 0.00; Co -1.31 -0.75 -2.20; Co 1.31 -0.75 -2.20; Co 0.00 1.51 -2.20; Co 0.00 -2.98 -2.19; Co -2.58 1.49 -2.19; Co 2.59 1.49 -2.19; Co 0.00 0.00 -4.13"}, "saddle of the hop": {"energy_over_the_lowest_site_eV": 0.041, "place": "a bridge", "nearest_neighbours_A": "2 Co at 2.60, 1 Co at 3.08, 1 Co at 3.12", "height_over_the_clean_slab's_outermost_atom_A": 2.21, "most_displaced_atom_of_the_slab": "Co, by 0.06 Å", "adatom's_Bader_charge_e": -0.04, "adatom's_Hirshfeld_moment_muB_along_the_top_layer's": -0.01, "change_in_the_work_function_eV": -0.4, "adatom's_rough_share_of_the_motion_along_the_path": 0.99, "atoms_around_the_adatom_A": "Ag 0.00 0.00 0.00; Co -0.70 1.14 -2.23; Co 0.64 -1.17 -2.23; Co 1.88 1.09 -2.17; Co -1.94 -1.12 -2.17; Co 0.62 3.35 -2.21; Co 3.21 -1.14 -2.21; Co -3.27 1.11 -2.21; Co -0.67 -3.39 -2.21"}, "other site 1": {"energy_over_the_lowest_site_eV": 0.008, "place": "an fcc hollow (above no atom of the second layer)", "nearest_neighbours_A": "3 Co at 2.67", "height_over_the_clean_slab's_outermost_atom_A": 2.21, "most_displaced_atom_of_the_slab": "Co, by 0.02 Å", "adatom's_Bader_charge_e": -0.04, "adatom's_Hirshfeld_moment_muB_along_the_top_layer's": -0.02, "change_in_the_work_function_eV": -0.4, "atoms_around_the_adatom_A": "Ag 0.00 0.00 0.00; Co 1.30 0.75 -2.21; Co -1.32 0.75 -2.20; Co -0.01 -1.52 -2.20; Co 2.57 -1.50 -2.19; Co -0.01 2.97 -2.19; Co -2.59 -1.50 -2.19"}}, "clean_surface": {"work_function_eV": {"RPBE": 4.61, "r²SCAN+rVV10": 4.91}, "top_layer's_d_band_centre_from_the_Fermi_level_eV": {"RPBE": {"Co": -1.32}}, "largest_Hirshfeld_moment_of_an_atom_muB": {"RPBE": 1.84, "r²SCAN+rVV10": 1.9}}, "free_atom": {"moment_muB": {"RPBE": 1.0, "r²SCAN+rVV10": 1.0}}, "run_times": ["r²SCAN+rVV10 relaxation of a bulk metal in the DFT code (2 atoms): 14 s on 8 vCPUs (AMD EPYC).", "r²SCAN+rVV10 relaxation of a clean slab (64 atoms): 329 s on 16 vCPUs (AMD EPYC).", "RPBE relaxation of a bulk metal in the DFT code (2 atoms): 13 s on 8 vCPUs (AMD EPYC).", "RPBE relaxation of a clean slab, 2 runs (64 atoms): 28 to 183 s each on 16 vCPUs (AMD EPYC).", "search for sites and paths on the learned potential PET-OMat-S v1.0.0 (65 atoms): 82 s on 8 vCPUs (AMD EPYC).", "RPBE single points that steer the search in the DFT code, 4 runs (65 atoms): 80 to 210 s each on 16 vCPUs (AMD EPYC, Intel Xeon).", "search for sites and paths on the learned potential PET-OMat-S v1.0.0, corrected to the DFT points so far, 2 runs (65 atoms): 96 to 223 s each on 8 vCPUs (AMD EPYC, Intel Xeon).", "RPBE points that settle a minimum, and its search for lower states, in the DFT code, 2 runs (65 atoms): 256 to 540 s each on 16 vCPUs (AMD EPYC, Intel Xeon).", "RPBE points that settle a saddle, and its search for lower states, in the DFT code (65 atoms): 826 s on 16 vCPUs (Intel Xeon).", "RPBE single point of a clean slab, with the search for lower states, in the DFT code (64 atoms): 162 s on 16 vCPUs (AMD EPYC).", "RPBE states of a free atom in the DFT code (1 atoms): 10 s on 8 vCPUs (AMD EPYC).", "RPBE single points for the adatom's vibrations in the DFT code, 2 runs (65 atoms): 247 to 408 s each on 16 vCPUs (AMD EPYC 9755, Intel Xeon).", "r²SCAN+rVV10 single point of a clean slab, with the search for lower states, in the DFT code (64 atoms): 277 s on 16 vCPUs (AMD EPYC).", "r²SCAN+rVV10 states of a free atom in the DFT code (1 atoms): 31 s on 8 vCPUs (AMD EPYC).", "r²SCAN+rVV10 points that settle a minimum, and its search for lower states, in the DFT code, 2 runs (65 atoms): 306 to 469 s each on 16 vCPUs (AMD EPYC).", "r²SCAN+rVV10 points that settle a saddle, and its search for lower states, in the DFT code (65 atoms): 523 s on 16 vCPUs (Intel Xeon)."]}